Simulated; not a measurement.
{"formula": "Cs2RbI3", "space_group": "P-3m1", "property": "band gap", "method": {"name": "HSE06, without phonons or spin–orbit coupling, but for the values that name the coupling", "program": "dft"}, "notes": ["The change that spin–orbit coupling makes to the gap is from HSE06 made self-consistent with it."], "values": {"band_gap_eV": 4.95, "gap_type": "direct", "valence_top_at": "Γ", "conduction_bottom_at": "Γ", "least_direct_gap_eV": 4.95, "band_gap_with_spin_orbit_eV": 4.61, "least_direct_gap_with_spin_orbit_eV": 4.61}, "structure": {"cell": {"a": 5.327, "c": 13.129}, "sites": [["Cs", "2d", "1/3", "2/3", 0.3269], ["Rb", "1a", 0, 0, 0], ["I", "1b", 0, 0, 0.5], ["I", "2d", "1/3", "2/3", 0.8465]], "relaxed_in": "r²SCAN+rVV10", "starting_structure": "a calculated one from the Open Quantum Materials Database"}, "ground_state": {"method": "r²SCAN+rVV10", "program": "dft", "energy_above_hull_meV_per_atom": 29, "band_gap_eV": 4.42, "band_gap_with_spin_orbit_eV": 4.11, "magnetic_order": "none"}, "notes_on_the_results": {"on_the_method": {"known_error": "In our tests on ten ionic halides to which it gave 4 to 6 eV, HSE06 was 1.1 to 2.6 eV narrower than the measured band gap."}}, "run_times": {"this_property": ["HSE06 single point with band energies (6 atoms, 36 k-points, bands at 3 k-points): 11 s on 16 vCPUs (AMD EPYC).", "HSE06 single point (6 atoms, 36 k-points): 13 s on 16 vCPUs (Intel Xeon).", "HSE06+SOC single point (6 atoms, 36 k-points): 67 s on 16 vCPUs (Intel Xeon).", "Together these used 24 vCPU-minutes."]}}